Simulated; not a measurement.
{"formula": "WAl", "space_group": "P4/nmm", "property": "plasma frequency and Fermi velocity", "method": {"name": "r²SCAN", "program": "The DFT code and BoltzTraP2 26.3.1", "known_error": "In our tests on 28 metals, its plasma frequencies missed the measured ones by 13% in the median and were mostly too high, most of all in the magnets Fe and FeSn, at 1.7 and 2.6 times the measured."}, "notes": ["BoltzTraP2 interpolated the bands from 292 irreducible k-points. The sums over the Fermi surface are at 300 K, without spin–orbit coupling. The plasma frequency is Drude's, unscreened. All electrons are taken to have one mean free path λ, which isn't calculated. Correlations that make electrons heavier are left out."], "structure": {"origin_choice": 2, "cell": {"a": 3.245, "c": 5.826}, "sites": [["W", "2c", 0.25, 0.25, 0.1173], ["Al", "2c", 0.25, 0.25, 0.6241]], "relaxed_in": "r²SCAN", "starting_structure": "a calculated one, made by putting other elements into a structure from the Materials Project or the Crystallography Open Database and relaxing it with the learned potential PET-OMat"}, "values": {"plasma_frequency_eV": 4.57, "rms_fermi_velocity_1e5_m_per_s": 5.59, "resistivity_times_mean_free_path_1e-16_ohm_m2": 14.0, "lowest_plasma_frequency_eV": 2.99, "highest_plasma_frequency_eV": 5.18, "resistivity_times_mean_free_path_along_best_axis_1e-16_ohm_m2": 11.0, "resistivity_times_mean_free_path_along_worst_axis_1e-16_ohm_m2": 30.5}, "ground_state": {"method": "r²SCAN", "program": "dft", "energy_above_hull_meV_per_atom": 27, "magnetic_order": "none"}, "notes_on_the_results": {"notes": ["The plasma frequency is 5.18 eV in the ab plane and 2.99 along c, with a root mean square of 4.57. On their own k-mesh, these sums have 0.39 states per eV and atom at the Fermi level.", "The resistivity times λ is 11.0 × 10⁻¹⁶ Ω m² in the ab plane and 30.5 along c, with a harmonic mean of 14.0."]}, "run_times": {"this_property": ["r²SCAN single point with band energies, 3 runs (4 atoms, 720 k-points): from 8 s (bands at 126 k-points) to 9 s (bands at 292 k-points) on 4 vCPUs (AMD EPYC), summing to 25 s.", "BoltzTraP2, band interpolation and Boltzmann transport, 2 runs (4 atoms, 6 bands): 7 s (126 irreducible k-points) and 7 s (292 irreducible k-points) on 4 vCPUs (AMD EPYC).", "Together these used 2.6 vCPU-minutes."]}}